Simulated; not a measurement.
{"formula": "Hg2GeSe4", "space_group": "I-4", "property": "Pockels effect", "method": {"name": "r²SCAN perturbation theory for χ⁽²⁾, the Raman tensors and the Born charges, and r²SCAN+rVV10 finite displacements for the vibrations at Γ, in a clamped cell at 0 K and at low optical frequency", "program": "The DFT code, with our own scripts for combining those by Veithen, Gonze and Ghosez's formula", "known_error": "In our tests on three crystals whose gaps in r²SCAN are under 1.5 eV, CdSe's r was 0.9 times the measured one, GaAs's 1.4 times, and CuCl's had the wrong sign."}, "notes": ["r is in Voigt's notation, with x, y and z along a, b and c. Symmetry gives the entries that aren't listed, and all change sign in the inverted crystal.", "Each largest value is over all polarisations of the light and directions of the field. The field's sense, which isn't given, is the one that makes r positive, and its parts' signs follow that.", "A field E changes the refractive index n by −n³rE/2.", "The tests that give the known error had no compound of Hg.", "The values leave out spin–orbit coupling.", "The remaining notes are on the crystal's structure and ground state.", "Without spin–orbit coupling, a narrow gap in r²SCAN+rVV10 of a compound of Sb, Te, Hg or Tl can be too wide as well as too narrow.", "With spin–orbit coupling a gap in r²SCAN+rVV10 is usually too narrow, so it needn't be nearer the real one than the gap without."], "structure": {"cell": {"a": 5.723, "c": 11.285}, "sites": [["Hg", "2a", 0, 0, 0], ["Hg", "2c", 0, 0.5, 0.25], ["Ge", "2b", 0, 0, 0.5], ["Se", "8g", 0.1909, 0.2611, 0.632]], "relaxed_in": "r²SCAN+rVV10", "starting_structure": "a measured one from the Crystallography Open Database"}, "values": {"largest_r_pm_per_V": 11.0, "largest_n3r_pm_per_V": 329, "largest_n3r_over_the_permittivity_along_the_field_pm_per_V": 16.9, "of_the_largest_r": {"light_polarised": "at θ = 90° from z and φ = −43° from x", "field": "along c", "electrons_part_pm_per_V": 5.27, "ions_part_pm_per_V": 5.72, "clamped_permittivity_along_the_field": 19.9, "vibrations_that_give_most": [{"frequency_cm-1": 51, "part_pm_per_V": 6.8, "kinetic_energy": "45% on Hg, 40% on Se and 14% on Ge"}]}, "of_the_largest_n3r_over_the_permittivity": {"light_polarised": "at θ = 67° from z and φ = −43° from x", "field": "at θ = 42° from z and φ = −32° from x", "refractive_index": 3.088, "r_pm_per_V": 10.4, "electrons_part_pm_per_V": 6.11, "ions_part_pm_per_V": 4.31, "clamped_permittivity_along_the_field": 18.1, "vibrations_that_give_most": [{"frequency_cm-1": 51, "part_pm_per_V": 4.31, "kinetic_energy": "45% on Hg, 40% on Se and 14% on Ge"}]}, "r_pm_per_V": {"r63": -11.0, "r41": -6.99, "r51": 1.94, "r13": 0.91}, "electrons_parts_pm_per_V": {"r63": -5.15, "r41": -5.55, "r51": 1.79, "r13": 1.66}, "ions_parts_pm_per_V": {"r63": -5.8, "r41": -1.44, "r51": 0.15, "r13": -0.75}, "refractive_indices_for_light_polarised": {"across c": 3.106, "along c": 2.993}}, "ground_state": {"method": "r²SCAN+rVV10", "program": "dft", "energy_above_hull_meV_per_atom": 0, "magnetic_order": "none"}, "notes_on_the_results": {"notes": ["The electrons' response keeps r²SCAN's own gap, which is about 0.8 eV on its k-mesh, though a mesh can miss the band edges. The cell is clamped, as above its acoustic resonances, so the part that a piezoelectric strain adds is left out.", "The product n³r is largest for about the same light and field as r.", "The remaining notes are on the crystal's structure and ground state.", "An estimate puts this formula's other structure higher. It rests on a stored DFT result in the DFT code's r²SCAN, shifted by a fit to the scale of the DFT code's r²SCAN+rVV10. Only the shift depends on a structure that a learned potential relaxed."]}, "run_times": {"this_property": ["r²SCAN DFPT Raman tensors and χ⁽²⁾ with their ground state (7 atoms, 4×4×4 k-mesh, 9×9×9 k-mesh for the density and further k-points of its own for the field's response): 11 min on 16 vCPUs (AMD EPYC).", "r²SCAN+rVV10 finite-difference Γ-point phonons with their ground state (7 atoms, 200 k-points): 91 s on 16 vCPUs (AMD EPYC).", "r²SCAN DFPT permittivity and Born charges with their ground state (7 atoms, 200 k-points, further k-points of its own for the field's response): 47 s on 16 vCPUs (AMD EPYC).", "Together these used 3.4 vCPU-hours."]}}